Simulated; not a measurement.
{"series": "ZrO2 with 1 X on cation sites and 1 anion vacancy, in a cell of 32 formula units, as a (111) film at +2% strain", "what_changes": "the element X", "about": "These values are gathered from the members' own records, and the series may have further members that aren't given here. A pair of members is compared in the methods that have both. The methods disagree on it if two put it in opposite orders, each by more than any stated margin, and it's otherwise too close to tell if one is within that margin. Signs are counted likewise. A percentage is null where the mean size is within the margin. Agreement between methods doesn't show that they're right.", "quantities": [{"quantity": "the monoclinic (P2₁/c) phase's energy over that of the polar phase in the film's named orientation, in meV per formula unit"}, {"quantity": "the tetragonal (P4₂/nmc) phase's energy over that of the polar phase in the film's named orientation, in meV per formula unit"}, {"quantity": "the best-oriented polar phase's energy over that of the polar phase in the film's named orientation, in meV per formula unit"}, {"quantity": "the polar phase's gap, in eV", "methods_and_checks": ["DFT, from structures that the learned potential PET-MAD proposed. Each semilocal functional has its own relaxations, and any other method is a single point on those of r²SCAN+rVV10. A film is a bulk cell, strained from its own composition's stress-free polar phase. The gap counts a defect's level. The nearest checks against measurements follow. The HSE06 gap, against a film of Hf0.5Zr0.5O2: 6% too high on 1 value (mark 10%). This met our marks."], "agreement": {"margin": 0.03, "all methods": {"on_each_pair's_order": {"agree": 11, "disagree": 0, "too_close_to_tell": 4}}}}, {"quantity": "the barrier to uniform reversal by the tetragonal structure, in meV per formula unit"}, {"quantity": "the barrier to uniform reversal across the cation planes, in meV per formula unit"}, {"quantity": "the barrier on the lowest free path found, in meV per formula unit"}, {"quantity": "the polarisation that reverses by the tetragonal structure, in μC/cm²", "methods_and_checks": ["DFT, from structures that the learned potential PET-MAD proposed. Each semilocal functional has its own relaxations, and any other method is a single point on those of r²SCAN+rVV10. A film is a bulk cell, strained from its own composition's stress-free polar phase. The nearest checks against measurements follow, for r²SCAN+rVV10. The polarisation by the tetragonal route, against spontaneous ones inferred from Y-doped HfO2 films: 12% off on 3 values (mark 20%). This met our marks. That polarisation, against √3 times the remanent one of (111) HfO2 films with Ce, Y or Zr: 2.1 times as large on 5 values (mark 20%); the changes are 46% off; 2 of 2 go the right way. This missed our marks. A remanent value counts only the part of a film that is polar and switches."], "agreement": {"margin": 0.3, "all methods": {"on_each_pair's_order": {"agree": 3, "disagree": 0, "too_close_to_tell": 3}}}}, {"quantity": "the polarisation that reverses across the cation planes, in μC/cm²", "methods_and_checks": ["DFT, from structures that the learned potential PET-MAD proposed. Each semilocal functional has its own relaxations, and any other method is a single point on those of r²SCAN+rVV10. A film is a bulk cell, strained from its own composition's stress-free polar phase. The nearest checks against measurements follow, for r²SCAN+rVV10. The polarisation by the tetragonal route, against spontaneous ones inferred from Y-doped HfO2 films: 12% off on 3 values (mark 20%). This met our marks. That polarisation, against √3 times the remanent one of (111) HfO2 films with Ce, Y or Zr: 2.1 times as large on 5 values (mark 20%); the changes are 46% off; 2 of 2 go the right way. This missed our marks. A remanent value counts only the part of a film that is polar and switches."], "agreement": {"margin": 0.3, "all methods": {"on_each_pair's_order": {"agree": 13, "disagree": 0, "too_close_to_tell": 2}}}}]}